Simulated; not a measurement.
{"formula": "Mg2Pt3Au3", "space_group": "Pmmm", "property": "optical response and colour of a metal", "method": {"name": "r²SCAN", "program": "dft", "known_error": "In our tests on 21 metals, its reflectance near 633 nm missed the measured one by 4 percentage points in the median, but by 19 to 28 in copper, TiN and AuAl₂, and in an earlier test by 38 in VN."}, "notes": ["The spectrum is that of independent particles, without local fields or spin–orbit coupling. The free electrons' damping isn't calculated, but taken as 0.1 eV. The transitions between bands are smeared by 0.1 eV, and their lifetimes, which would smooth peaks and dips, are left out.", "A reflectance is a flat surface's at normal incidence, and the colour is that of its mirror reflection in daylight. They and ε are means over polarisations. The film is free-standing and has that mean ε, and the sunlight is AM1.5G. The sphere is far smaller than the wavelength, and a value for a range is a mean over photon energy.", "r²SCAN puts the filled d bands of Au too high, so any transitions from them begin too low, in a true metal by some tenths of an eV.", "The lowest plasmon is taken as the first energy at which ε₁ rises through zero with an ε₂ under 2, or under 5 if that zero is sharp."], "values": {"unscreened_plasma_energy_of_free_electrons_eV": 5.23, "least_unscreened_plasma_energy_over_polarisations_eV": 5.12, "polarisation_of_plasmon_and_onset": "none, as they are those of the mean ε", "lowest_plasmon_eV": null, "interband_onset_eV": null, "reflectance_percent": {"450 nm": 61, "550 nm": 64, "633 nm": 61, "650 nm": 62}, "permittivity_at_633_nm": {"ε1": -4.6, "ε2": 25}, "interband_ε2": {"0.5 eV": 31, "0.75 eV": 28, "1 eV": 30, "1.25 eV": 36, "1.5 eV": 30, "2 eV": 25, "3 eV": 11, "5 eV": 6.2}, "plasmonic_quality_−ε1/ε2_at_633_nm": 0.18, "colour_CIELAB": {"L*": 83, "a*": -3, "b*": 2, "C*": 3}, "sunlight_absorbed_by_an_opaque_piece_percent": 37, "daylight_through_a_10_nm_film_percent": 18, "width_of_hyperbolic_range_eV": 0.0, "absorption_of_a_small_sphere_in_water_um2_per_um3": {"400 to 700 nm": 15, "700 to 1350 nm": 4.4}, "mean_interband_ε2_from_800_to_2500_nm": 31}, "structure": {"cell": {"a": 3.988, "b": 4.009, "c": 8.046}, "sites": [["Mg", "2q", 0, 0, 0.2411], ["Pt", "1b", 0.5, 0, 0], ["Pt", "2t", 0.5, 0.5, 0.2481], ["Au", "1d", 0.5, 0, 0.5], ["Au", "1e", 0, 0.5, 0], ["Au", "1g", 0, 0.5, 0.5]], "relaxed_in": "r²SCAN", "starting_structure": "a calculated one from the Alexandria database"}, "ground_state": {"method": "r²SCAN", "program": "dft", "energy_above_hull_meV_per_atom": 5, "magnetic_order": "none"}, "notes_on_the_results": {"notes": ["The free electrons' plasma energy is 5.23 eV (5.1 along a, 5.4 along b and 5.1 along c). The mean ε₁ first rises through zero at 0.99 eV, but with an ε₂ of 32 that is too damped to count as a plasmon. The mean ε has no plasmon up to 24 eV.", "Up to 8 eV, the mean ε₂ of the transitions between bands has a local peak of 36 at 1.2 eV. It is already over 1 at 0.3 eV, the lowest energy that is looked at, so no onset is given.", "At 633 nm, depending on the polarisation, it reflects 65% along a, 56% along b and 63% along c, a contrast of 9 points.", "The absorption of a small sphere of it in water has no strong, clear peak between 0.5 and 5 eV, but rises to 79 μm² per μm³ by 5 eV. The sphere's plasmon needs ε₁ near −3.5 and a small ε₂.", "From 7.05 eV to 8 eV, the highest that is looked at, ε₁ is negative for one polarisation and positive for another, and that is the widest of several such stretches. But to count as hyperbolic it has to be larger in size than ε₂ in both, and no such range is 0.05 eV wide. Within that stretch it comes nearest at 7.60 eV, where ε is 0.11 + 3.7i along a, −0.30 + 3.7i along b and −0.26 + 3.9i along c."]}, "run_times": {"this_property": ["r²SCAN single point with independent-particle optics (8 atoms, 448 k-points, 54 empty bands, k·p interpolation between the k-points): 39 min on 4 vCPUs (AMD EPYC)."]}}